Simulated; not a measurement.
{"formula": "La5V2O12", "space_group": "C2", "property": "electric field gradients and quadrupole couplings", "method": {"name": "r²SCAN+U (U = 1 eV on V)", "program": "dft", "known_error": "In our tests on 74 crystals, none a known magnet or with a U, 83 quadrupole couplings lay typically 10% from the measured ones, but small ones can be far off, and in four salts with nearly degenerate d orbitals Fe's Mössbauer splittings were mostly 1.6 to 3 times too large."}, "notes": ["The gradients are for atoms at rest. Vzz is the tensor's principal value of largest size. A coupling is the size of eQVzz/h, for the isotope's tabulated quadrupole moment Q (Stone, IAEA, INDC(NDS)-0833, 2021). A site's number counts its element's sites in the structure's order.", "The gradients are those of the magnetic state, whose order, uneven filling of the orbitals or slight distortion can give a site a gradient or an asymmetry that the structure's symmetry forbids. Where it makes a site's atoms differ, the largest is given. An NQR line leaves out the hyperfine field of that order, which would split it.", "The remaining notes are on the crystal's structure and ground state.", "r²SCAN+U can choose the wrong magnetic order, or give one to a crystal that really has none.", "A U can give moments to a compound with one d electron that really has none, as it does the metal SrVO₃, and VO₂, whose ions really pair.", "With a U, an order of the d orbitals can distort a crystal far more than it really does."], "caution": "Some of these results are doubtful; see the notes after them.", "values": {"sites": {"La1": {"Vzz_1e21_V_per_m2": -21.3, "asymmetry": 0.52, "isotope": "139La", "quadrupole_coupling_size_MHz": 106, "highest_NQR_line_MHz": 22.1}, "La2": {"Vzz_1e21_V_per_m2": -4.7, "asymmetry": 0.24, "isotope": "139La", "quadrupole_coupling_size_MHz": 23.4, "highest_NQR_line_MHz": 4.99}, "La3": {"Vzz_1e21_V_per_m2": 1.66, "asymmetry": 0.57, "isotope": "139La", "quadrupole_coupling_size_MHz": 8.29, "highest_NQR_line_MHz": 1.72}, "V1": {"Vzz_1e21_V_per_m2": -6.48, "asymmetry": 0.22, "Vzz_axis": "towards a neighbouring O", "isotope": "51V", "quadrupole_coupling_size_MHz": 8.14, "highest_NQR_line_MHz": 1.74}, "V2": {"Vzz_1e21_V_per_m2": -3.12, "asymmetry": 0.1, "Vzz_axis": "towards a neighbouring O", "isotope": "51V", "quadrupole_coupling_size_MHz": 3.93, "highest_NQR_line_MHz": 0.84}, "O1": {"Vzz_1e21_V_per_m2": 3.2, "asymmetry": 0.53, "isotope": "17O", "quadrupole_coupling_size_MHz": 1.98, "highest_NQR_line_MHz": 0.565}, "O2": {"Vzz_1e21_V_per_m2": -3.68, "asymmetry": 0.59, "isotope": "17O", "quadrupole_coupling_size_MHz": 2.28, "highest_NQR_line_MHz": 0.645}, "O3": {"Vzz_1e21_V_per_m2": 3.87, "asymmetry": 0.54, "isotope": "17O", "quadrupole_coupling_size_MHz": 2.39, "highest_NQR_line_MHz": 0.683}, "O4": {"Vzz_1e21_V_per_m2": -1.73, "asymmetry": 0.37, "isotope": "17O", "quadrupole_coupling_size_MHz": 1.07, "highest_NQR_line_MHz": 0.314}, "O5": {"Vzz_1e21_V_per_m2": 0.66, "asymmetry": 0.97, "isotope": "17O", "quadrupole_coupling_size_MHz": 0.407, "highest_NQR_line_MHz": 0.108}, "O6": {"Vzz_1e21_V_per_m2": -0.5, "asymmetry": 0.66, "isotope": "17O", "quadrupole_coupling_size_MHz": 0.309, "highest_NQR_line_MHz": 0.086}}}, "structure": {"cell": {"a": 12.693, "b": 6.089, "c": 7.764, "beta": 107.44}, "sites": [["La", "2a", 0, 0, 0], ["La", "4c", 0.1879, 0.4974, 0.8554], ["La", "4c", 0.1917, 0.4995, 0.3353], ["V", "2b", 0, 0.2006, 0.5], ["V", "2b", 0, 0.7274, 0.5], ["O", "4c", 0.0013, 0.5022, 0.3333], ["O", "4c", 0.0015, 0.0182, 0.672], ["O", "4c", 0.1501, 0.2599, 0.5726], ["O", "4c", 0.1507, 0.7478, 0.573], ["O", "4c", 0.1552, 0.7502, 0.0808], ["O", "4c", 0.1557, 0.2483, 0.0816]], "relaxed_in": "r²SCAN+U (U = 1 eV on V)", "starting_structure": "a calculated one from the Alexandria database"}, "ground_state": {"method": "r²SCAN+U", "program": "dft", "energy_above_hull_meV_per_atom": 26, "magnetic_order": "ferromagnetic", "kind_of_order_is_decided_in_this_method": false}, "notes_on_the_results": {"notes": ["By Löwdin's projections, V1's d orbitals hold 3.16 electrons, and dxy + dx²−y² − (dxz + dyz)/2 − dz² is −0.07, with z along the axis of Vzz; V2's d orbitals hold 3.21 electrons, and dxy + dx²−y² − (dxz + dyz)/2 − dz² is +0.49, with z along the axis of Vzz. These counts move charge from anions to cations, so they compare only between sites with like neighbours, and to about 0.03 electron. A positive imbalance makes Vzz more positive, but uneven p orbitals, which aren't counted, often outweigh it.", "Where the asymmetry is near 1, Vzz's sign and axis say little.", "The remaining notes are on the crystal's structure and ground state.", "The crystal's relaxation began in space group C2/m with 19 atoms in the primitive cell, and didn't keep that symmetry.", "The magnetic order is undecided, since the lowest states are too close to rank with confidence.", "The gap depends on the order: in r²SCAN+U and on the same k-points, another state, with opposed spins and no net moment, has a gap that is 0.06 eV wider.", "The electrons with a U may settle in several states, and this is the lowest that a search found in this cell."]}, "run_times": {"this_property": ["r²SCAN+U single point with electric field gradients (19 atoms, 144 k-points, spin-polarised): 35 s on 16 vCPUs (AMD EPYC).", "r²SCAN+U single point (19 atoms, 144 k-points, spin-polarised): 38 s on 16 vCPUs (AMD EPYC).", "Together these used 19 vCPU-minutes."]}}